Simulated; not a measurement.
{"formula": "Na2Cr2TiSe6", "space_group": "C2/m", "property": "magnetic ground state among collinear orders", "method": {"name": "r²SCAN", "program": "dft", "known_error": "On insulators without a U in our tests, it told rightly whether a magnet has a net moment or is an antiferromagnet in 124 of 135, missed measured ordered moments by 0.4 μB on average, and gave an order to 9 of 22 that really have none. Its competing phases and elements may have used any of our builds. Put on one zero, their energies agreed within 0.13 meV per atom in nine of ten, but about one magnetic run in fifty ended in another state."}, "notes": ["The moments are spins alone, and a site's is that within a sphere whose radius is about 0.4 of its atom's shortest bond.", "A label such as Se1 counts that element's sites, in the structure's order."], "caution": "Some of these results are doubtful; see the notes after them.", "structure": {"cell": {"a": 6.373, "b": 11.029, "c": 7.314, "beta": 106.87}, "sites": [["Na", "4g", 0, 0.1657, 0], ["Cr", "4h", 0, 0.3322, 0.5], ["Ti", "2c", 0, 0, 0.5], ["Se", "4i", 0.2682, 0, 0.2962], ["Se", "8j", 0.2365, 0.1674, 0.7043]], "relaxed_in": "r²SCAN", "starting_structure": "a calculated one from the Alexandria database"}, "values": {"magnetic_order": "ferromagnetic", "kind_of_order_is_decided_in_this_method": false, "net_moment_μB_per_formula_unit": 6.0, "magnetisation_T": 0.28, "site_moments_μB": {"Cr": 2.91, "Ti": 0.08, "Se1": -0.05, "Se2": -0.07}, "list_of_orders": [{"order": "parallel spins", "energy_meV_per_magnetic_atom": 0}, {"order": "spins opposed in none of the Cr–Cr pairs at 3.67 Å, none at 3.70 Å and 4/5 at 7.31 Å", "energy_meV_per_magnetic_atom": 0.0}, {"order": "spins opposed in none of the Cr–Cr pairs at 3.67 Å, all at 3.70 Å and 1/5 at 7.31 Å", "energy_meV_per_magnetic_atom": 2.8}, {"order": "spins opposed in none of the Cr–Cr pairs at 3.67 Å, all at 3.70 Å and all at 7.31 Å", "energy_meV_per_magnetic_atom": 2.9}, {"order": "spins opposed in all of the Cr–Cr pairs at 3.67 Å, all at 3.70 Å and 3/5 at 7.31 Å", "energy_meV_per_magnetic_atom": 19.4}]}, "ground_state": {"method": "r²SCAN", "program": "dft", "energy_above_hull_meV_per_atom": 3}, "notes_on_the_results": {"notes": ["By their coarse meshes of k-points, the list's energies can be several meV off.", "The magnetic order is undecided, since the lowest states are too close to rank with confidence. One of them has opposed spins and no net moment, and the values are for another.", "This is the lowest state found from 14 collinear starts. The list's distances and energies, per Cr, are from rougher runs with fewer k-points, on the structure relaxed from parallel spins. With the full k-points, and relaxed only where that promised a gain, the best other state lies within 0.1 meV per Cr of it. In the rougher runs, an opposed order at +2.8 meV per Cr has a gap in r²SCAN that is 0.06 eV wider than parallel spins'. The list leaves out further states, from +6.0 up.", "Without a U, the gap in r²SCAN of a compound with moments on an open d shell can be several times too narrow."]}}